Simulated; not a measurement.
{"formula": "MgHgTe2", "space_group": "I-42d", "property": "electric field gradients and quadrupole couplings", "method": {"name": "r²SCAN+rVV10", "program": "dft", "known_error": "These runs use's own PAW data, which differ from the ground state's."}, "notes": ["The gradients are for atoms at rest. Vzz is the tensor's principal value of largest size. A coupling is the size of eQVzz/h, for the isotope's tabulated quadrupole moment Q (Stone, IAEA, INDC(NDS)-0833, 2021).", "Spin–orbit coupling is left out, which can move the gradients at and beside Hg and Te. In our tests it moved some heavy elements' by next to nothing, and Bi's in Bi₂Se₃ by over half.", "We haven't compared a gradient at Hg with measurement, so the known error doesn't cover it.", "The remaining notes are on the crystal's structure and ground state.", "The gap in r²SCAN+rVV10 is typically 20 to 30% too narrow, by our tests.", "With spin–orbit coupling a gap in r²SCAN+rVV10 is usually too narrow, so it needn't be nearer the real one than the gap without."], "caution": "Some of these results are doubtful; see the notes after them.", "structure": {"cell": {"a": 6.464, "c": 13.029}, "sites": [["Mg", "4a", 0, 0, 0], ["Hg", "4b", 0, 0, 0.5], ["Te", "8d", 0.2431, 0.25, 0.125]], "relaxed_in": "r²SCAN+rVV10", "starting_structure": "a calculated one from the Alexandria database"}, "values": {"sites": {"Mg": {"Vzz_1e21_V_per_m2": -0.099, "asymmetry": 0.0, "isotope": "25Mg", "quadrupole_coupling_size_MHz": 0.478, "highest_NQR_line_MHz": 0.143}, "Hg": {"Vzz_1e21_V_per_m2": 0.28, "asymmetry": 0.0, "Vzz_axis": "along c", "isotope": "201Hg", "quadrupole_coupling_size_MHz": 2.65, "highest_NQR_line_MHz": 1.33}, "Te": {"Vzz_1e21_V_per_m2": -18.0, "asymmetry": 0.89}}}, "ground_state": {"method": "r²SCAN+rVV10", "program": "dft", "energy_above_hull_meV_per_atom": 15, "magnetic_order": "none"}, "notes_on_the_results": {"notes": ["Where the asymmetry is near 1, Vzz's sign and axis say little."]}, "run_times": {"this_property": ["r²SCAN+rVV10 single point with electric field gradients (8 atoms, 147 k-points): 19 s on 4 vCPUs (Intel Xeon)."]}}